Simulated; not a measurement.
{"formula": "Cu2GeS3", "space_group": "Cc", "property": "phonon spectrum", "method": {"name": "harmonic phonons by finite displacements in r²SCAN", "program": "The DFT code for the forces and phonopy 4.13 for the interpolation, with our own scripts for the force constants and sums", "known_error": "In our tests of r²SCAN on insulators without moments, the highest optical frequency at Γ, without any longitudinal shift, was typically 1.3% from the measured one (91 crystals) and the entropy at 298 K 1.2% (62), with nine in ten within about 6 and 4%, but one soft polar mode was 30% too low."}, "notes": ["The force constants are from frozen waves at 6 distinct wavevectors, on a superlattice that is at least 12 Å across.", "The LO–TO splitting is from Born charges and ε∞ found by perturbation theory with r²SCAN.", "The optical frequencies at Γ are without the shift of the longitudinal modes.", "The sums over the modes are given whether or not the crystal survives to each temperature, and leave out anharmonicity and thermal expansion.", "An instability between the calculated wavevectors could be missed, as could a weak one to a uniform strain.", "The Debye temperature is that of a Debye spectrum with the same mean frequency, and can lie far from the usual one, which rests on the sound waves.", "The dispersion's lines are in the reciprocal axes of the conventional cell, and run from Γ up to the wave that doubles the primitive cell. A point with * is interpolated, which is least sure for the lowest branches, and can make a real mode imaginary. At ζ = 0 the longitudinal modes have their shift for that direction.", "Wavevectors q are in the reciprocal axes of the conventional cell. After ≡ comes the shortest equivalent one.", "The remaining notes are on the crystal's structure and ground state.", "r²SCAN puts Cu's and Ag's filled d levels too high, so such a compound's gap is typically 0.6 to 1.1 eV too narrow, and can close."], "structure": {"cell": {"a": 6.423, "b": 11.211, "c": 6.443, "beta": 109.05}, "sites": [["Cu", "4a", 0, 0.0848, 0], ["Cu", "4a", 0.0043, 0.2521, 0.4993], ["Ge", "4a", 0.02, 0.4126, 0.0186], ["S", "4a", 0.3796, 0.0824, 0.1328], ["S", "4a", 0.3807, 0.2471, 0.6259], ["S", "4a", 0.384, 0.4155, 0.1243]], "relaxed_in": "r²SCAN", "starting_structure": "a calculated one from the Materials Project"}, "values": {"has_imaginary_modes": false, "highest_frequency_cm-1": 408, "optical_frequencies_at_gamma_cm-1": [68, 68, 72, 81, 92, 93, 103, 107, 113, 119, 150, 154, 161, 164, 180, 250, 250, 254, 265, 270, 282, 282, 288, 288, 296, 298, 314, 320, 327, 366, 370, 395, 398], "highest_longitudinal_frequency_at_gamma_cm-1": 408, "frequencies_at_zone_boundary_cm-1": {"q = (0, 0, 1/2)": [53, 53, 56, 56, 77, 77, 95, 95, 105, 105, 112, 112, 134, 134, 157, 157, 167, 167, 251, 251, 269, 269, 279, 279, 282, 282, 295, 295, 303, 303, 322, 322, 373, 373, 397, 397], "q = (1, 0, 0) ≡ (0, 1, 0)": [55, 58, 67, 72, 75, 79, 81, 85, 94, 103, 110, 113, 129, 136, 153, 160, 163, 179, 248, 253, 259, 264, 274, 275, 278, 288, 293, 299, 306, 310, 328, 329, 371, 374, 398, 402], "q = (1/2, 1/2, 0)": [61, 65, 75, 77, 79, 86, 86, 89, 96, 105, 111, 117, 124, 141, 158, 160, 164, 174, 245, 251, 263, 269, 277, 280, 284, 285, 291, 293, 303, 306, 317, 328, 366, 378, 400, 407], "q = (1/2, 1/2, 1/2)": [66, 68, 71, 73, 77, 80, 83, 86, 92, 96, 103, 106, 138, 147, 151, 157, 168, 171, 248, 251, 262, 267, 270, 276, 284, 291, 293, 297, 303, 303, 325, 328, 368, 372, 400, 406], "q = (1, 0, 1/2) ≡ (0, 1, 1/2)": [72, 72, 75, 75, 81, 81, 92, 92, 97, 97, 109, 109, 142, 142, 157, 157, 163, 163, 251, 251, 270, 270, 278, 278, 285, 285, 294, 294, 300, 300, 324, 324, 376, 376, 399, 399]}, "dispersion_cm-1": {"(ζ, 0, 0)": {"ζ = 0": [0, 0, 0, 68, 68, 73, 81, 93, 93, 103, 107, 113, 119, 151, 154, 161, 164, 180, 250, 250, 256, 267, 270, 282, 283, 288, 289, 296, 300, 314, 320, 327, 367, 372, 398, 406], "ζ = 1/2*": [54, 61, 73, 76, 81, 82, 88, 90, 95, 106, 113, 116, 124, 150, 152, 158, 166, 173, 247, 248, 261, 272, 275, 282, 286, 287, 292, 294, 295, 309, 318, 325, 368, 376, 401, 407], "ζ = 1": [55, 58, 67, 72, 75, 79, 81, 85, 94, 103, 110, 113, 129, 136, 153, 160, 163, 179, 248, 253, 259, 264, 274, 275, 278, 288, 293, 299, 306, 310, 328, 329, 371, 374, 398, 402]}, "(0, ζ, 0)": {"ζ = 0": [0, 0, 0, 68, 68, 72, 81, 92, 93, 103, 107, 113, 119, 150, 154, 161, 164, 180, 250, 252, 254, 265, 273, 282, 283, 288, 296, 298, 299, 314, 320, 328, 370, 371, 395, 402], "ζ = 1/2*": [32, 47, 68, 72, 76, 80, 81, 88, 91, 99, 104, 109, 116, 148, 156, 161, 162, 179, 248, 252, 256, 267, 273, 275, 279, 290, 293, 301, 302, 314, 324, 330, 369, 373, 397, 402], "ζ = 1": [55, 58, 67, 72, 75, 79, 81, 85, 94, 103, 110, 113, 129, 136, 153, 160, 163, 179, 248, 253, 259, 264, 274, 275, 278, 288, 293, 299, 306, 310, 328, 329, 371, 374, 398, 402]}, "(0, 0, ζ)": {"ζ = 0": [0, 0, 0, 68, 68, 72, 81, 92, 93, 104, 107, 113, 119, 150, 154, 161, 164, 180, 250, 254, 260, 267, 270, 283, 284, 288, 289, 296, 305, 320, 324, 327, 367, 372, 395, 398], "ζ = 1/4*": [32, 32, 65, 65, 73, 76, 79, 95, 95, 106, 106, 112, 118, 151, 153, 161, 164, 174, 250, 251, 266, 271, 272, 280, 280, 289, 292, 295, 305, 311, 321, 328, 370, 373, 396, 397], "ζ = 1/2": [53, 53, 56, 56, 77, 77, 95, 95, 105, 105, 112, 112, 134, 134, 157, 157, 167, 167, 251, 251, 269, 269, 279, 279, 282, 282, 295, 295, 303, 303, 322, 322, 373, 373, 397, 397]}}, "density_of_states": {"bin_width_cm-1": 25, "percent_of_modes": [0, 1, 10, 15, 9, 4, 11, 1, 0, 3, 10, 15, 8, 3, 4, 4, 3]}, "mean_frequency_cm-1": 208, "mean_frequency_by_element_cm-1": {"Cu": 119, "Ge": 192, "S": 272}, "debye_temperature_of_the_mean_frequency_K": 398, "widest_gap_cm-1": 65, "branch_groups": [{"branches": 18, "range_cm-1": [0, 180], "kinetic_energy_percent": {"Cu": 60, "Ge": 23, "S": 17}}, {"branches": 14, "range_cm-1": [245, 331], "kinetic_energy_percent": {"S": 86}}, {"branches": 2, "range_cm-1": [366, 378], "kinetic_energy_percent": {"S": 79, "Ge": 21}}, {"branches": 2, "range_cm-1": [395, 408], "kinetic_energy_percent": {"S": 68, "Ge": 32}}], "zero_point_energy_meV_per_atom": 38.6, "vibrational_free_energy_meV_per_atom": {"50 K": 38, "100 K": 35, "200 K": 18, "298 K": -9, "600 K": -133, "1000 K": -355}, "vibrational_entropy_J_per_K_mol_atoms": {"50 K": 3.3, "100 K": 10.0, "200 K": 21.8, "298 K": 30.4, "600 K": 46.9, "1000 K": 59.4}, "isochoric_heat_capacity_J_per_K_mol_atoms": {"50 K": 6.5, "100 K": 13.3, "200 K": 20.2, "298 K": 22.6, "600 K": 24.3, "1000 K": 24.7}, "isochoric_specific_heat_at_298_K_J_per_g_K": 0.457, "mean_on_site_force_constant_N_per_m": {"Cu": 68, "Ge": 211, "S": 154}, "rms_displacement_along_one_axis_at_298_K_Å": {"Cu": 0.12, "Ge": 0.087, "S": 0.092}, "rms_displacement_along_one_axis_at_0_K_Å": {"Cu": 0.052, "Ge": 0.041, "S": 0.05}, "rms_displacement_by_axis_at_298_K_Å": {"Cu": {"a": 0.12, "b": 0.118, "c": 0.12}, "Ge": {"a": 0.085, "b": 0.086, "c": 0.088}, "S": {"a": 0.091, "b": 0.09, "c": 0.095}}}, "measured": ["The measured standard entropy is 31.72 ± 0.92 J/(K·mol of atoms), by electromotive force measurements (quoted by Alverdiyev et al., Azerbaijan Chemical Journal, 2023).", "A measured entropy includes any share of the spins and of the conduction electrons, and what expansion adds, which a value at a fixed volume leaves out.", "Measured: Debye temperature 254 K (300 K).", "Measured: heat capacity 151 J/(mol K) (300 K).", "Measured: standard entropy 190.3 J/(mol K) (298 K, EMF).", "Measured: standard entropy 190.3 J/(mol K) (298 K, EMF with Cu4RbCl3I2 solid electrolyte)."], "ground_state": {"method": "r²SCAN", "program": "dft", "energy_above_hull_meV_per_atom": 9, "magnetic_order": "none"}, "notes_on_the_results": {"notes": ["The zone's boundary is listed only where a wave doubles the cell. The softest mode there has 58% of its kinetic energy on Cu, 25% on S and 17% on Ge. Cu moves furthest."]}, "run_times": {"this_property": ["r²SCAN single point, 163 runs: from 17 s (12 atoms, 256 k-points) to 81 s (24 atoms, 128 k-points) on 16 vCPUs, summing to 93 min.", "r²SCAN DFPT permittivity and Born charges with their ground state (12 atoms, 192 k-points, further k-points of its own for the field's response): 94 s on 16 vCPUs (AMD EPYC).", "phonopy, phonon spectrum and thermal properties from given force constants (12 atoms): 13 s on 4 vCPUs (Intel Xeon).", "phonopy, phonon density of states from given force constants (12 atoms): 6 s on 4 vCPUs (Intel Xeon).", "phonopy, phonon dispersion from given force constants (12 atoms): 2 s on 4 vCPUs (Intel Xeon).", "Together these used 25 vCPU-hours."]}}